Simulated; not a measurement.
{"formula": "CaCu2GeS4", "space_group": "I-42m", "property": "infrared spectrum", "method": {"name": "r²SCAN, from the harmonic vibrations at Γ and the Born charges", "program": "dft", "known_error": "In our tests of r²SCAN on 200 measured infrared and Raman lines of 41 crystals, half of the frequencies were within 1.6% and nine in ten within 7%, soft ones worst, but no intensity was compared with a measurement."}, "notes": ["By symmetry, the optical modes are 2A1 + 2B1, seen in Raman spectra alone; 4B2 + 6E, seen in both Raman and infrared spectra; and A2, seen in neither.", "Only a few kinds of bond are examined in naming a mode's motion, so it may also stretch others.", "The lines are at their harmonic, transverse frequencies. Stability away from Γ wasn't calculated. Intensities are areas, averaged over directions and for a mole of the formula as it's written. A relative one has the largest as 100, and is null where symmetry forbids the line. Brackets give the direction of the field that is absorbed. Only the main shares of the kinetic energy are given.", "The remaining notes are on the crystal's structure and ground state.", "r²SCAN puts Cu's and Ag's filled d levels too high, so such a compound's gap is typically 0.6 to 1.1 eV too narrow, and can close."], "structure": {"cell": {"a": 5.884, "c": 9.432}, "sites": [["Ca", "2a", 0, 0, 0], ["Cu", "4d", 0, 0.5, 0.25], ["Ge", "2b", 0, 0, 0.5], ["S", "8i", 0.2134, 0.2134, 0.3579]], "relaxed_in": "r²SCAN", "starting_structure": "a calculated one from the Alexandria database"}, "values": {"infrared_active_lines": 10, "strongest_line_cm-1": 244, "its_intensity_km_per_mol": 700, "total_intensity_km_per_mol": 2043, "highest_polar_longitudinal_frequency_cm-1": 411, "lines": [{"frequency_cm-1": 65, "symmetry": "E (⊥ c)", "relative_intensity": 0, "raman_active": true, "kinetic_energy": "Cu 38%, S 33%, Ca 26%"}, {"frequency_cm-1": 72, "symmetry": "B1", "relative_intensity": null, "raman_active": true, "kinetic_energy": "Cu 98%"}, {"frequency_cm-1": 90, "symmetry": "B2 (∥ c)", "relative_intensity": 4, "raman_active": true, "kinetic_energy": "Ca 70%"}, {"frequency_cm-1": 102, "symmetry": "E (⊥ c)", "relative_intensity": 0, "raman_active": true, "kinetic_energy": "Cu 79%"}, {"frequency_cm-1": 136, "symmetry": "B2 (∥ c)", "relative_intensity": 5, "raman_active": true, "kinetic_energy": "Cu 52%, Ge 25%, S 21%"}, {"frequency_cm-1": 173, "symmetry": "E (⊥ c)", "relative_intensity": 4, "raman_active": true, "kinetic_energy": "Cu 31%, Ge 28%, S 24%"}, {"frequency_cm-1": 241, "symmetry": "A1", "relative_intensity": null, "raman_active": true, "kinetic_energy": "S 100%"}, {"frequency_cm-1": 244, "symmetry": "E (⊥ c)", "relative_intensity": 100, "raman_active": true, "kinetic_energy": "S 72%", "motion": "stretches Cu–S"}, {"frequency_cm-1": 256, "symmetry": "E (⊥ c)", "relative_intensity": 13, "raman_active": true, "kinetic_energy": "S 54%, Ca 37%"}, {"frequency_cm-1": 262, "symmetry": "A2", "relative_intensity": null, "raman_active": false, "kinetic_energy": "S 100%", "motion": "stretches Cu–S"}, {"frequency_cm-1": 263, "symmetry": "B1", "relative_intensity": null, "raman_active": true, "kinetic_energy": "S 98%", "motion": "stretches Cu–S"}, {"frequency_cm-1": 265, "symmetry": "B2 (∥ c)", "relative_intensity": 56, "raman_active": true, "kinetic_energy": "S 59%, Ge 26%, Ca 15%"}, {"frequency_cm-1": 363, "symmetry": "A1", "relative_intensity": null, "raman_active": true, "kinetic_energy": "S 100%", "motion": "stretches Ge–S"}, {"frequency_cm-1": 392, "symmetry": "E (⊥ c)", "relative_intensity": 78, "raman_active": true, "kinetic_energy": "S 75%, Ge 25%", "motion": "stretches Ge–S"}, {"frequency_cm-1": 393, "symmetry": "B2 (∥ c)", "relative_intensity": 32, "raman_active": true, "kinetic_energy": "S 75%, Ge 23%", "motion": "stretches Ge–S"}]}, "ground_state": {"method": "r²SCAN", "program": "dft", "energy_above_hull_meV_per_atom": 65, "magnetic_order": "none"}, "notes_on_the_results": {"notes": ["The Born charges, as means over directions and each element's atoms, are 2.56 for Ca, 0.70 for Cu, 2.93 for Ge and −1.72 for S. A line's dipole needn't follow from the mean Born charges, since their principal values run from −2.31 to −1.27 for S."]}, "run_times": {"this_property": ["r²SCAN DFPT Γ-point phonons, permittivity and Born charges with their ground state (8 atoms, 5×5×5 k-mesh, further k-points of its own for the field's response): 14 s on 16 vCPUs (AMD EPYC)."]}}